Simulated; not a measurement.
{"formula": "CaPt2SnSi", "space_group": "P4/nmm", "property": "optical response and colour of a metal", "method": {"name": "r²SCAN", "program": "dft", "known_error": "In our tests on 21 metals, its reflectance near 633 nm missed the measured one by 4 percentage points in the median, but by 19 to 28 in copper, TiN and AuAl₂, and in an earlier test by 38 in VN."}, "notes": ["The spectrum is that of independent particles, without local fields or spin–orbit coupling. The free electrons' damping isn't calculated, but taken as 0.1 eV. The transitions between bands are smeared by 0.1 eV, and their lifetimes, which would smooth peaks and dips, are left out.", "A reflectance is a flat surface's at normal incidence, and the colour is that of its mirror reflection in daylight. They and ε are means over polarisations. The film is free-standing and has that mean ε, and the sunlight is AM1.5G. The sphere is far smaller than the wavelength, and a value for a range is a mean over photon energy. The dip is the lowest clear local minimum from 390 to 750 nm, and its place is only rough.", "The lowest plasmon is taken as the first energy at which ε₁ rises through zero with an ε₂ under 2, or under 5 if that zero is sharp. The strongest peak of energy loss can lie far higher. Over 8 eV ε₁ often grazes zero, so the plasmon can be many eV wide, and another zero could have counted. Its energy hasn't been tested against measurement."], "values": {"unscreened_plasma_energy_of_free_electrons_eV": 5.06, "least_unscreened_plasma_energy_over_polarisations_eV": 3.42, "polarisation_of_plasmon_and_onset": "across c", "lowest_plasmon_eV": 14.57, "interband_onset_eV": null, "reflectance_percent": {"450 nm": 52, "550 nm": 61, "633 nm": 65, "650 nm": 66}, "permittivity_at_633_nm": {"ε1": -9.7, "ε2": 15}, "dip_in_reflectance": {"wavelength_nm": 400, "reflectance_percent": 33}, "interband_ε2": {"0.5 eV": 37, "0.75 eV": 35, "1 eV": 36, "1.25 eV": 36, "1.5 eV": 22, "2 eV": 14, "3 eV": 5.8, "5 eV": 7.4}, "plasmonic_quality_−ε1/ε2_at_633_nm": 0.66, "colour_CIELAB": {"L*": 82, "a*": -1, "b*": 9, "C*": 9}, "sunlight_absorbed_by_an_opaque_piece_percent": 36, "daylight_through_a_10_nm_film_percent": 33, "width_of_hyperbolic_range_eV": 0.0, "absorption_of_a_small_sphere_in_water_um2_per_um3": {"400 to 700 nm": 28, "700 to 1350 nm": 5.1}, "mean_interband_ε2_from_800_to_2500_nm": 33}, "structure": {"origin_choice": 2, "cell": {"a": 4.329, "c": 10.432}, "sites": [["Ca", "2c", 0.25, 0.25, 0.2336], ["Pt", "2a", 0.75, 0.25, 0], ["Pt", "2c", 0.25, 0.25, 0.6626], ["Sn", "2b", 0.75, 0.25, 0.5], ["Si", "2c", 0.25, 0.25, 0.8862]], "relaxed_in": "r²SCAN", "starting_structure": "a calculated one from the Open Quantum Materials Database"}, "ground_state": {"method": "r²SCAN", "program": "dft", "energy_above_hull_meV_per_atom": 0, "magnetic_order": "none"}, "notes_on_the_results": {"notes": ["The free electrons' plasma energy is 5.06 eV (5.7 across c and 3.4 along c). The plasmon is given for light polarised across c, where the crystal conducts best. That polarisation's ε₁ first rises through zero at 3.13 eV, but with an ε₂ of 7.1 that is too damped to count as a plasmon. The lowest zero that is sharp, or has little loss, is the plasmon at 14.57 eV. By axis, the lowest plasmons are: none under 8 eV (a zero at 3.13 eV is too damped) across c and 3.06 eV (a zero at 0.53 eV is too damped) along c.", "Up to 8 eV, the mean ε₂ of the transitions between bands has a local peak of 8.0 at 5.2 eV. For light polarised across c, the ε₂ of the transitions between bands is already over 1 at 0.3 eV, the lowest energy that is looked at, so no onset is given. A clear window, in which it stays under 1 just above the plasmon, is looked for only where the plasmon lies under 5 eV.", "At 633 nm, depending on the polarisation, it reflects 61% across c and 71% along c, a contrast of 9 points by the unrounded values.", "Between 0.5 and 5 eV, a small sphere of it in water absorbs with its most prominent peak at 2.90 eV, where its cross-section for each volume is 51 μm² per μm³ and ε is −2.7 + 4.2i for the polarisation that absorbs most. The sphere's plasmon needs ε₁ near −3.5 and a small ε₂.", "From 5.27 eV to 5.95 eV, ε₁ is negative for one polarisation and positive for another, and that is the widest of several such stretches. But to count as hyperbolic it has to be larger in size than ε₂ in both, and no such range is 0.05 eV wide. Within that stretch it comes nearest at 5.52 eV, where ε is 0.97 + 6.8i across c and −1.7 + 6.8i along c."]}, "run_times": {"this_property": ["r²SCAN single point with independent-particle optics (10 atoms, 294 k-points, 147-point k-mesh for the optics, 155 bands, k·p interpolation between the k-points): 83 s on 4 vCPUs (AMD EPYC)."]}}